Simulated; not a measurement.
{"formula": "Na2Se", "space_group": "Fm-3m", "property": "the band gap as a Kohn–Sham gap plus an explicit derivative discontinuity", "method": {"name": "the GLLB-SC potential, starting from the crystal as relaxed in r²SCAN+rVV10", "program": "GPAW 26.7.0", "run_in": "GLLB-SC", "in_general": "Kuisma and colleagues' potential (2010) models exact exchange, and jumps when an electron is added. It runs self-consistently on the ground state's structure, in any antiferromagnetic order, without spin–orbit coupling. Against measured gaps (Tran and Blaha's list, 2017), at measured cells, ours err by 0.35 eV without bias for 29 common s–p semiconductors. They average 0.8 eV too high for 19 wide-gap insulators, and 0.9 too low for four copper(I) compounds. GPAW gives the levels and the discontinuity, and our own scripts find the band edges. Any check in JDFTx uses pseudopotentials from an atomic solver of our own, since it can't read GPAW's files."}, "values": {"band_gap_in_GLLB-SC_in_eV": 4.85, "excess_of_the_least_direct_gap_over_the_band_gap_in_GLLB-SC_in_eV": 0}, "structure": {"cell": {"a": 6.751}, "sites": [["Na", "8c", 0.25, 0.25, 0.25], ["Se", "4a", 0, 0, 0]], "relaxed_in": "r²SCAN+rVV10", "starting_structure": "a measured one from the Crystallography Open Database"}, "notes_on_the_results": {"notes": ["Band gap in GLLB-SC, by GPAW, on the structure that r²SCAN+rVV10 gave: 4.85 eV, direct, at Γ.", "The Kohn–Sham levels lie 3.08 eV apart, and the derivative discontinuity raises the empty ones by 1.77 eV.", "Band gap in r²SCAN+rVV10 itself, by our DFT code in the ground state: 2.63 eV, direct, at Γ."]}, "run_times": {"this_calculation": ["GPAW, GLLB-SC ground state and band-edge search (3 atoms, 5×5×5 k-mesh): 21 s on 16 vCPUs (AMD EPYC)."]}}